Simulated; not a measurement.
{"formula": "Y6Zn23", "space_group": "Fm-3m", "property": "a calculation that gave no result", "of": {"calculation": "the Boltzmann equation for a metal", "settings": {"spin-orbit": false, "functional": "r2SCAN"}}, "method": {"name": "An attempt at harmonic phonons and their coupling to the electrons by linear response in r²SCAN, without spin–orbit coupling, and then at the Boltzmann equation", "program": "dft"}, "structure": {"cell": {"a": 12.565}, "sites": [["Y", "24e", 0.2915, 0, 0], ["Zn", "4a", 0, 0, 0], ["Zn", "24d", 0, 0.25, 0.25], ["Zn", "32f", 0.1239, 0.1239, 0.1239], ["Zn", "32f", 0.3277, 0.3277, 0.3277]], "relaxed_in": "r²SCAN", "starting_structure": "a calculated one from the Materials Project"}, "ground_state": {"method": "r²SCAN", "program": "dft", "energy_above_hull_meV_per_atom": 19, "magnetic_order": "none"}, "notes_on_the_results": {"notes": ["No value is given. The calculation needed more memory than a run is given here."]}, "run_times": {"this_calculation": ["r²SCAN single point (29 atoms, 3×3×3 k-mesh): 8 s on 4 vCPUs (AMD EPYC).", "r²SCAN single point (29 atoms, 6×6×6 k-mesh): 10 s on 16 vCPUs (AMD EPYC).", "r²SCAN relaxation (29 atoms, 5×5×5 k-mesh, 2 steps): 10 s on 16 vCPUs (AMD EPYC).", "r²SCAN DFPT electron–phonon coupling with its ground state, Boltzmann resistivity and Eliashberg equations, out of memory (29 atoms, 108 k-points, 4-point q-mesh): 2.0 h on 60 vCPUs (Intel Xeon).", "r²SCAN DFPT electron–phonon coupling with its ground state, Boltzmann resistivity and Eliashberg equations, out of memory (29 atoms, 108 k-points, 4-point q-mesh): 3.0 h on 60 vCPUs (Intel Xeon).", "Together these used 300 vCPU-hours."]}}